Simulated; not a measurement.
{"formula": "Li2HfO3", "space_group": "C2/c", "property": "point defect", "of": {"defect": "interstitial H"}, "method": {"name": "DD-RSH-CAM supercell at one k-point, with the atoms held where r²SCAN left them after a search in PBEsol, and corrected for its size", "program": "VASP 6.6.1, with our DFT code for the band gap and the permittivities, and pydefect 0.10.1 for the correction", "known_error": "Hydrogen's levels were 0.13 eV from measured ones on average in eight semiconductors, though in wide gaps it came out deep where a shallow state is also seen."}, "notes": ["Charges from +1 to −1 were calculated, in a supercell of 96 atoms whose images lie 10.7 Å apart. There, at one mean-value k-point, away from Γ, VASP relaxed twelve defect structures with PBEsol, and then, with r²SCAN, the best at each charge that the defect held. A relaxation stops, often at its first step in the second functional, once it is predicted to gain under 4 meV more in the first or 8 meV in the second, and that gain is counted. One that runs out of steps may have up to 50 meV left. The size correction (after Kumagai and Oba) uses a static permittivity of 19 to 47 by axis.", "Only its likeliest places were calculated, so a lower one may have been missed. Only the nearest neighbours are listed, so longer bonds may be left out.", "The remaining notes are on the crystal's structure and ground state.", "The gap in r²SCAN is typically 20 to 30% too narrow, by our tests."], "values": {"host_band_gap_eV": 7.67, "stable_charges": [1, -1], "transition_levels": [{"charges": "+1/-1", "above_valence_band_eV": 5.63, "below_conduction_band_eV": 2.04}]}, "structure": {"cell": {"a": 5.363, "b": 8.967, "c": 5.359, "beta": 112.29}, "sites": [["Li", "4e", 0, 0.2407, 0.25], ["Li", "4e", 0, 0.9249, 0.25], ["Hf", "4e", 0, 0.5913, 0.25], ["O", "4c", 0.25, 0.25, 0], ["O", "8f", 0.2298, 0.4243, 0.5135]], "relaxed_in": "r²SCAN", "starting_structure": "a calculated one from the Materials Cloud three-dimensional crystals database, as copied in the data set Massive Atomic Diversity"}, "ground_state": {"method": "r²SCAN", "program": "our DFT code", "energy_above_hull_meV_per_atom": 0, "magnetic_order": "none"}, "notes_on_the_results": {"notes": ["VASP then ran DD-RSH-CAM on four of the defect's structures and on the perfect cell, with the atoms held. Those are the states that were stable in r²SCAN or might become so, and the hybrid hasn't tested any other charge. The valence-band top is the perfect cell's highest level, moved by r²SCAN's step from its k-point to the true top, and the gap of 7.7 eV is DD-RSH-CAM's by our DFT code. These values leave out spin–orbit coupling, which narrows the ground state's gap by 0.02 eV. DD-RSH-CAM's share of exact exchange falls from 100% at short range to 27% at long range, which is the inverse of the crystal's electronic permittivity, and is half way between at 0.3 Å. Where a band edge is made of d levels whose shell isn't full, DD-RSH-CAM's gap can be far too wide: by 1 to 3 eV in the monoxides from MnO to NiO (Liu et al., 2020, J. Phys.: Condens. Matter 32, 015502). In our tests it is 0.7 eV too wide in TiO₂, whose shell is empty, and in LiCoO₂, whose cobalt has no moment, it is 6.5 eV where HSE06 gives 4.2.", "As the Fermi level rises through the gap, the defect's charge goes from +1 to −1. (+1/−1) lies 5.63 eV above the valence-band top and 2.04 eV below the conduction-band bottom. It takes more than one electron at once (negative U), and there the charge 0 lies 1.45 eV higher.", "Counting from the valence-band top, the study from r²SCAN's energies, in HSE06's gap of 6.0 eV, has (+1/−1) at 4.50 eV. That puts (+1/−1) 1.51 eV below HSE06's conduction-band bottom.", "At a charge of +1, it has 1 O at 0.96 Å. At a charge of −1, it has 3 Li at 1.82 to 1.93 Å, 1 Hf at 1.85 Å and 2 O at 2.09 to 2.22 Å."]}, "run_times": {"this_property": ["Our DFT code, r²SCAN DFPT permittivity and Born charges with their ground state (12 atoms, 84 k-points, further k-points of its own for the field's response): 10 s on 16 vCPUs (AMD EPYC).", "Our DFT code, RPA@r²SCAN dielectric matrix at one q-point with its ground state (12 atoms, 5 k-points, 1,070 empty bands, 150 eV screening cutoff): 19 s on 16 vCPUs (Intel Xeon).", "Our DFT code, DD-RSH-CAM single point (12 atoms, 60 k-points): 40 s on 16 vCPUs (Intel Xeon).", "Our DFT code, DD-RSH-CAM's screened stand-in single point with band energies (12 atoms, 60 k-points, bands at 3 k-points): 65 s on 16 vCPUs (Intel Xeon).", "Our DFT code, r²SCAN single point (12 atoms, 84 k-points): 6 s on 4 vCPUs (Intel Xeon 6975P-C).", "Our DFT code, HSE06 single point with band energies (12 atoms, 60 k-points, bands at 3 k-points): 42 s on 16 vCPUs (Intel Xeon).", "Our DFT code, r²SCAN single point with band energies (12 atoms, 180 k-points, bands at 4 k-points): 26 s on 4 vCPUs (Intel Xeon 6975P-C).", "Our DFT code, r²SCAN DFPT Γ-point phonons, permittivity and Born charges with their ground state (12 atoms, 84 k-points, further k-points of its own for the field's response): 33 s on 4 vCPUs (AMD EPYC 9R45).", "pydefect, finite-size charge corrections, 22 runs: 2 to 6 s each on 4 vCPUs, summing to 60 s.", "Its runs, timed or not, include those on the perfect crystal, and the semilocal search for the defect's structures."]}}